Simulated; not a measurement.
{"series": "Pt(CO)2* → Pt(CO)* + CO*, on the clean faces of conductors", "what_changes": "the face", "about": "These values are gathered from the members' own records, and the series may have further members that aren't given here. A pair of members is compared in the methods that have both. The methods disagree on it if two put it in opposite orders, each by more than any stated margin, and it's otherwise too close to tell if one is within that margin. Signs are counted likewise. A percentage is null where the mean size is within the margin. Agreement between methods doesn't show that they're right.", "quantities": [{"quantity": "the reaction's energy, in eV", "methods_and_checks": ["Plane-wave PAW DFT. rev-vdW-DF2 made the structures and vibrations, from starts that learned potentials proposed, and r²SCAN+rVV10, optB88-vdW and RPBE are single points on those structures. optB88-vdW is close kin to rev-vdW-DF2, so their agreement shows little, and RPBE has no dispersion, so it binds large fragments too weakly. A star marks what is adsorbed. Each fragment is alone in its cell on a clean face, where a film that grows is crowded and rough. Energies are electronic, with no zero-point energy unless they say so. Against 9 binding energies of H, O and small molecules on Ru, Rh and Ir, derived from measurements, the mean absolute error was 0.33 eV (29% of the mean size) in rev-vdW-DF2, 0.49 (43%) in r²SCAN+rVV10, 0.33 (29%) in optB88-vdW and 0.29 (25%) in RPBE. In rev-vdW-DF2, all of them were too strong. RPBE's error is mostly that of NH₃ and two alkanes, which it binds too weakly or not at all. In rev-vdW-DF2, 7 differences between them of over 0.2 eV (0.61 on average) were 25% off, and 100% had the right sign. So rev-vdW-DF2 missed our pass mark (0.2 eV and 25%, with differences under 50% off and 85% right in sign). Trends between faces are barely tested. No measured case had a halogen, a precursor or a large ligand, or was on Mo or a compound. In all 26 whole reactions that were checked against tabulated enthalpies (of metal halides, carbonyls and RuO₄), all four methods put the way from the gaseous precursor to the film too far uphill, by a mean 1.6 to 1.9 eV a molecule (47% to 57% of the mean size). Their spread doesn't show this error, and how it's shared among the steps is unknown."], "members": [{"member": "Pt(111)", "rev-vdW-DF2": -0.2, "r²SCAN+rVV10": -0.23, "optB88-vdW": -0.19, "RPBE": -0.13}, {"member": "PtSi(011)", "rev-vdW-DF2": 0.31, "r²SCAN+rVV10": 0.28, "optB88-vdW": 0.3, "RPBE": 0.2}], "agreement": {"margin": 0.05, "all methods but RPBE": {"on_each_member's_sign": {"agree": 2, "disagree": 0}, "on_each_pair's_order": {"agree": 1, "disagree": 0}}, "all methods": {"on_each_member's_sign": {"agree": 2, "disagree": 0}, "on_each_pair's_order": {"agree": 1, "disagree": 0}}, "r²SCAN+rVV10 against rev-vdW-DF2": {"on_each_member's_sign": {"agree": 2, "disagree": 0}, "on_each_pair's_order": {"agree": 1, "disagree": 0}, "mean_difference": -0.03, "mean_absolute_difference_as_percent_of_the_mean_size": 11.8, "mean_absolute_difference_in_changes_between_members_as_percent_of_their_mean_size": 0.0}, "optB88-vdW against rev-vdW-DF2": {"on_each_member's_sign": {"agree": 2, "disagree": 0}, "on_each_pair's_order": {"agree": 1, "disagree": 0}, "mean_difference": 0.0, "mean_absolute_difference_as_percent_of_the_mean_size": 3.9, "mean_absolute_difference_in_changes_between_members_as_percent_of_their_mean_size": 3.9}, "RPBE against rev-vdW-DF2": {"on_each_member's_sign": {"agree": 2, "disagree": 0}, "on_each_pair's_order": {"agree": 1, "disagree": 0}, "mean_difference": -0.02, "mean_absolute_difference_as_percent_of_the_mean_size": 35.3, "mean_absolute_difference_in_changes_between_members_as_percent_of_their_mean_size": 35.3}}}, {"quantity": "the barrier, as the rise from the reactants to the highest of them, the top and the products, in eV", "methods_and_checks": ["Plane-wave PAW DFT. rev-vdW-DF2 made the structures and vibrations, from starts that learned potentials proposed, and r²SCAN+rVV10, optB88-vdW and RPBE are single points on those structures. optB88-vdW is close kin to rev-vdW-DF2, so their agreement shows little, and RPBE has no dispersion, so it binds large fragments too weakly. A star marks what is adsorbed. Each fragment is alone in its cell on a clean face, where a film that grows is crowded and rough. Energies are electronic, with no zero-point energy unless they say so. Against 15 barriers of small molecules on Ru, Rh, Ir and NiAl, derived from measurements (three are those of functionals that match molecular beams, one of them RPBE), the mean absolute error was 0.41 eV (46% of the mean size) in rev-vdW-DF2, 0.50 (55%) in r²SCAN+rVV10, 0.35 (39%) in optB88-vdW and 0.16 (18%) in RPBE. On average rev-vdW-DF2 put the 7 from the gas 0.56 eV (77%) too low, the 5 splittings on the surface 0.29 eV (31%) too low and the 3 recombinations 0.28 eV (22%) too high. In rev-vdW-DF2, 29 differences between them of over 0.2 eV (0.87 on average) were 58% off, and 86% had the right sign. So rev-vdW-DF2 missed our pass mark (0.2 eV and 25%, with differences under 50% off and 85% right in sign). RPBE met it. Trends between faces are barely tested. No measured case had a halogen, a precursor or a large ligand, or was on Mo or a silicide. In all 26 whole reactions that were checked against tabulated enthalpies (of metal halides, carbonyls and RuO₄), all four methods put the way from the gaseous precursor to the film too far uphill, by a mean 1.6 to 1.9 eV a molecule (47% to 57% of the mean size). Their spread doesn't show this error, and how it's shared among the steps is unknown."], "members": [{"member": "Pt(111)", "rev-vdW-DF2": 0.16, "r²SCAN+rVV10": 0.15, "optB88-vdW": 0.13, "RPBE": 0.22}, {"member": "PtSi(011)", "rev-vdW-DF2": 0.62, "r²SCAN+rVV10": 0.75, "optB88-vdW": 0.6, "RPBE": 0.75}], "agreement": {"margin": 0.05, "all methods but RPBE": {"on_each_member's_sign": {"agree": 2, "disagree": 0}, "on_each_pair's_order": {"agree": 1, "disagree": 0}}, "all methods": {"on_each_member's_sign": {"agree": 2, "disagree": 0}, "on_each_pair's_order": {"agree": 1, "disagree": 0}}, "r²SCAN+rVV10 against rev-vdW-DF2": {"on_each_member's_sign": {"agree": 2, "disagree": 0}, "on_each_pair's_order": {"agree": 1, "disagree": 0}, "mean_difference": 0.06, "mean_absolute_difference_as_percent_of_the_mean_size": 17.9, "mean_absolute_difference_in_changes_between_members_as_percent_of_their_mean_size": 30.4}, "optB88-vdW against rev-vdW-DF2": {"on_each_member's_sign": {"agree": 2, "disagree": 0}, "on_each_pair's_order": {"agree": 1, "disagree": 0}, "mean_difference": -0.025, "mean_absolute_difference_as_percent_of_the_mean_size": 6.4, "mean_absolute_difference_in_changes_between_members_as_percent_of_their_mean_size": 2.2}, "RPBE against rev-vdW-DF2": {"on_each_member's_sign": {"agree": 2, "disagree": 0}, "on_each_pair's_order": {"agree": 1, "disagree": 0}, "mean_difference": 0.095, "mean_absolute_difference_as_percent_of_the_mean_size": 24.4, "mean_absolute_difference_in_changes_between_members_as_percent_of_their_mean_size": 15.2}}}]}